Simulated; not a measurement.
{"formula": "Sr3Pt3Bi4", "space_group": "I-43d", "property": "relaxed structure and formation energy", "method": {"name": "r²SCAN+rVV10", "program": "dft"}, "notes": ["A learned potential took the relaxation's first steps, and DFT finished it. No distortion of lower symmetry was looked for, except any that an order of spins or orbitals brings, so the crystal may be unstable against one.", "The hull is built from a list of measured and predicted phases of these elements, in the same method. Most of those were relaxed by a learned potential and then loosely by DFT, which in a few left the potential's cell as it was.", "In our tests the cohesive energies of 22 transition metals missed by 0.4 eV per atom on average, and a compound carries its elements' errors in proportion.", "Without spin–orbit coupling, which lowers free atoms of Tl, Pb, Bi and Po, the cohesive energy is too high.", "The states at the Fermi level are averaged over about 0.1 eV.", "The formation energy is relative to fcc Sr (ferromagnetic in r²SCAN+rVV10, unlike the real metal; the moments lower that metal by about 8 meV per Sr atom), fcc Pt and rhombohedral Bi.", "Our list of phases has no other structure of this formula, so none was compared."], "structure": {"cell": {"a": 10.299}, "sites": [["Sr", "12a", 0.375, 0, 0.25], ["Pt", "12b", 0.875, 0, 0.25], ["Bi", "16c", 0.0758, 0.0758, 0.0758]], "relaxed_in": "r²SCAN+rVV10", "before_relaxation": {"source": "a calculated one from the Alexandria database", "space_group": "I-43d", "cell": {"a": 10.431}, "sites": [["Sr", "12a", 0.375, 0, 0.25], ["Pt", "12b", 0.875, 0, 0.25], ["Bi", "16c", 0.0768, 0.0768, 0.0768]]}}, "values": {"formation_energy_eV_per_atom": -0.717, "energy_above_hull_meV_per_atom": 79, "cohesive_energy_eV_per_atom": 4.16, "band_gap_eV": 0.0, "states_at_fermi_level_per_eV_per_atom": 0.69, "unenhanced_sommerfeld_coefficient_mJ_per_K2_per_mol_of_atoms": 1.62, "density_g_per_cm3": 10.24, "volume_Å3_per_atom": 27.31, "magnetic_order": "none", "formation_energy_with_spin_orbit_eV_per_atom": -0.683, "band_gap_with_spin_orbit_eV": 0.0, "states_at_fermi_level_with_spin_orbit_per_eV_per_atom": 0.73, "dimensions_of_bonding": 3, "is_polar": false, "nearest_neighbours_Å": {"Pt–Bi": 2.85, "Sr–Pt": 3.15}, "neighbours": {"Sr": "4 Pt at 3.15 Å and 8 Bi (4 at 3.48 and 4 at 3.65 Å)", "Pt": "4 Bi at 2.85 Å and 4 Sr at 3.15 Å", "Bi": "3 Pt at 2.85 Å and 6 Sr (3 at 3.48 and 3 at 3.65 Å)"}, "shortest_distances_of_other_pairs_Å": {"Bi–Bi": 3.91}, "lowest_mixture_of_other_formulas": [{"formula": "SrPtBi", "space_group": "Pnma", "share_of_atoms": 0.78, "formation_energy_eV_per_atom": -0.868, "structure_is_from": "Alexandria"}, {"formula": "PtBi2", "space_group": "Pbca", "share_of_atoms": 0.12, "formation_energy_eV_per_atom": -0.274, "structure_is_from": "the Materials Project"}, {"formula": "Sr2Bi3", "space_group": "Pnna", "share_of_atoms": 0.1, "formation_energy_eV_per_atom": -0.855, "structure_is_from": "the Materials Project"}], "energy_above_that_mixture_meV_per_atom": 79}, "notes_on_the_results": {"notes": ["The values with spin–orbit coupling rest on a further run, with no atom moved. All the others leave it out. In our tests on four compounds of Pb, formation energies lay 0.12 eV per atom below measured enthalpies on average without the coupling, and 0.03 below with it. The coupling's change in the states at the Fermi level is only rough, above all near a band's edge, since its tetrahedra aren't corrected for the bands' curvature.", "No lower state came from starting with parallel or opposed spins."], "on_the_method": {"known_error": "On compounds with a large volume per atom in our tests, it missed measured formation enthalpies by 0.06 eV per atom and volumes by 1.7% on average. Its competing phases and elements may have used any of our builds. Put on one zero, their energies agreed within 0.13 meV per atom in nine of ten, but about one magnetic run in fifty ended in another state."}}, "run_times": {"relaxation_and_ground_state": ["The learned potential PET-MAD, first guess at the structure, which DFT may not use (20 atoms): 10 s on 4 vCPUs (AMD EPYC).", "r²SCAN+rVV10 single point, 2 runs (20 atoms): 30 s (4×4×4 k-mesh, light settings) and 40 s (3×3×3 k-mesh, spin-polarised) on 4 vCPUs (Intel Xeon).", "r²SCAN+rVV10 single point, 8 runs: from 13 s (20 atoms, 4×4×4 k-mesh, spin-polarised, light settings) to 72 s (40 atoms, 32 k-points, spin-polarised, light settings) on 16 vCPUs, summing to 3.8 min.", "r²SCAN+rVV10 relaxation (20 atoms, 5×5×5 k-mesh, 4 steps): 17 s on 16 vCPUs (Intel Xeon).", "r²SCAN+rVV10 single point with band energies, 2 runs (20 atoms, 5×5×5 k-mesh, bands at 29 k-points): 26 to 37 s each on 16 vCPUs (Intel Xeon).", "r²SCAN+rVV10 single point with density of states (20 atoms, 32 k-points, 256-point k-mesh for the density of states): 27 s on 16 vCPUs (Intel Xeon).", "r²SCAN+rVV10+SOC single point with density of states (20 atoms, 32 k-points, 256-point k-mesh for the density of states): 86 s on 16 vCPUs (Intel Xeon).", "Together these used 1.9 vCPU-hours."]}}